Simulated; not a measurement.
{"formula": "Ti2GeO6", "space_group": "P4_2/mnm", "property": "lattice thermal conductivity", "of": {"temperature_K": 300}, "method": {"name": "harmonic phonons by finite displacements in r²SCAN", "program": "Our DFT code for the forces and phonopy 4.13 for the interpolation, with our own scripts for the force constants and sums", "known_error": "In our tests of r²SCAN, 11 of 136 crystals with a measured structure had an imaginary mode, and in 7 crystals whose lowest mode was at 20i to 73i cm⁻¹, VASP's lay within 9 cm⁻¹ of it."}, "notes": ["The remaining notes are on the crystal's structure and ground state.", "The gap in r²SCAN is typically 20 to 30% too narrow, by our tests."], "caution": "Some of these results are doubtful; see the notes after them.", "structure": {"cell": {"a": 4.534, "c": 8.807}, "sites": [["Ti", "4e", 0, 0, 0.3344], ["Ge", "2a", 0, 0, 0], ["O", "4f", 0.2996, 0.2996, 0], ["O", "8j", 0.3077, 0.3077, 0.3385]], "relaxed_in": "r²SCAN", "starting_structure": "a calculated one from the Alexandria database"}, "values": {"conductivity_W_per_m_K": null}, "ground_state": {"method": "r²SCAN", "program": "our DFT code", "energy_above_hull_meV_per_atom": 34, "magnetic_order": "none"}, "notes_on_the_results": {"notes": ["No conductivity was calculated, since the Boltzmann equation needs every phonon to be real.", "There are imaginary modes at 4 of the 6 wavevectors that were calculated. The lowest calculated mode is 46i cm⁻¹ at M. It has 98% of its kinetic energy on Ti, and moves the atoms mostly perpendicular to c. Ti moves furthest. So the crystal would distort at 0 K, unless zero-point motion prevents it. Heat can make such a structure stable, which harmonic phonons can't show."]}, "run_times": {"this_property": ["Our DFT code, r²SCAN single point (18 atoms, 128 k-points): 16 s on 4 vCPUs (AMD EPYC).", "Our DFT code, r²SCAN single point, 41 runs: from 11 s (18 atoms, 128 k-points) to 57 s (36 atoms, 64 k-points) on 16 vCPUs, summing to 19 min.", "Our DFT code, r²SCAN DFPT permittivity and Born charges with their ground state (18 atoms, 72 k-points, further k-points of its own for the field's response): 14 s on 16 vCPUs (AMD EPYC).", "phonopy, phonon spectrum and thermal properties from given force constants (18 atoms): 5 s on 4 vCPUs (Intel Xeon).", "phonopy, phonon density of states from given force constants (18 atoms): 2 s on 4 vCPUs (Intel Xeon).", "Together these used 5.1 vCPU-hours."]}}